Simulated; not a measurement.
{"formula": "Cs3TiBr6", "space_group": "C2/c", "property": "band gap and magnetic moments under pressure", "method": {"name": "r²SCAN+U+rVV10 (U = 1.4 eV on Ti), from cells of slightly less and more volume with the shape and atoms relaxed, at 0 K", "program": "dft", "known_error": "In our tests of r²SCAN on nine mostly stiff crystals without moments, the gap's dE/d ln V was on average 1.0 eV from the measured one and its dE/dP 7 meV per GPa, though a soft crystal's error per GPa can be many times that, and those tests say nothing of a magnet's slopes."}, "notes": ["The remaining notes are on the crystal's structure and ground state.", "The crystal's structure is within 0.1 Å of space group R-3c.", "In our tests on five chlorides and bromides, the gap in r²SCAN with a U was up to 1.5 eV too narrow.", "r²SCAN+U+rVV10 can choose the wrong magnetic order, or give one to a crystal that really has none.", "A U can give moments to a compound with one d electron that really has none, as it does the metal SrVO₃, and VO₂, whose ions really pair.", "With a U, an order of the d orbitals can distort a crystal far more than it really does."], "caution": "Some of these results are doubtful; see the notes after them.", "values": {"gap_slope_with_pressure_meV_per_GPa": -16.2, "gap_slope_with_log_volume_eV": 0.14, "least_direct_gap_slope_with_log_volume_eV": -0.08, "log_moment_slope_with_log_volume": 0.03, "hydrostatic_bulk_modulus_GPa": 8.8}, "structure": {"cell": {"a": 13.192, "b": 13.16, "c": 9.356, "beta": 90.21}, "sites": [["Cs", "4e", 0, 0.1085, 0.25], ["Cs", "8f", 0.1802, 0.4288, 0.3909], ["Ti", "4c", 0.25, 0.25, 0], ["Br", "8f", 0.079, 0.3412, 0.0564], ["Br", "8f", 0.1461, 0.0912, 0.9205], ["Br", "8f", 0.239, 0.3196, 0.7365]], "relaxed_in": "r²SCAN+U+rVV10 (U = 1.4 eV on Ti)", "starting_structure": "a calculated one from the Alexandria database"}, "ground_state": {"method": "r²SCAN+U+rVV10", "program": "dft", "energy_above_hull_meV_per_atom": 31, "band_gap_eV": 1.78, "magnetic_order": "ferromagnetic", "kind_of_order_is_decided_in_this_method": false}, "notes_on_the_results": {"notes": ["With 2% less and more volume (steps of 0.02 in ln V), and the shape and atoms relaxed, in the same magnetic order, the pressure changes by +0.17 and −0.18 GPa, which is a bulk modulus of 8.8 GPa. Each 1% of volume changes a by 0.68%, b by −0.01% and c by 0.32%, and the angles too.", "The r²SCAN+U+rVV10 gap changes by −3 meV when squeezed and by +3 meV when stretched, so dE/d ln V is 0.14 eV and dE/dP is −16.2 meV per GPa.", "The least direct gap changes by +1 meV when squeezed and by −2 meV when stretched, so its dE/d ln V is −0.08 eV and its dE/dP is 9.0 meV per GPa.", "The integral of the spin density's size, which is 0.12 μB per atom, changes by −0.05% when squeezed and by +0.06% when stretched, so d ln m/d ln V is 0.03. The net moment doesn't change.", "A slope of under 1 eV in the volume is within the method's error, so even its sign is unsure.", "The remaining notes are on the crystal's structure and ground state.", "The crystal's relaxation began in space group R-3c with 20 atoms in the primitive cell, and didn't keep that symmetry.", "The magnetic order is undecided, since the lowest states are too close to rank with confidence. The spins lie 8.1 Å or more apart and hardly couple, so they would be paramagnetic at all but the lowest temperatures."]}, "run_times": {"this_property": ["r²SCAN+U+rVV10 relaxation in a fixed cell, 9 runs (20 atoms, 48 k-points, spin-polarised): from 43 s to 2.5 min (both of those: 3 steps) on 16 vCPUs, summing to 13 min.", "r²SCAN+U+rVV10 single point with band energies, 3 runs (20 atoms, 48 k-points, spin-polarised): from 44 s (bands at 26 k-points) to 74 s (bands at 37 k-points) on 16 vCPUs (Intel Xeon), summing to 3.2 min.", "Together these used 4.4 vCPU-hours."]}}